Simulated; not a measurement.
{"formula": "Ba3CaSi2", "space_group": "Ibam", "property": "point defect", "of": {"defect": "Ba vacancy", "site": ["Ba", "4a", 0, 0, 0.25]}, "method": {"name": "HSE06 supercell at one k-point, with the atoms held where r²SCAN left them after a search in PBEsol, and corrected for its size", "program": "VASP 6.6.1, with our DFT code for the band gap and the permittivities, our DFT code for the step to the valence-band top, and pydefect 0.10.1 for the correction", "known_error": "This sort of defect wasn't checked systematically, but donors' levels deeper than 0.1 eV were 0.3 eV from measured ones on average, and anion vacancies' 0.5 eV. Any check of this hybrid's levels against measurement, here or in the notes, used r²SCAN's step from the supercell's highest filled level to the valence-band top. None was repeated with the hybrid's own step, which is used here. That step is calculated in our DFT code, and is taken to be the same in VASP."}, "notes": ["At a charge of 0 or above, the vacancy's holes can bond the anions around it in many ways. So further starting structures brought those anions together, or moved one towards the empty site. The most promising new structures, if any, were also relaxed in r²SCAN, and count where it finds them clearly lower. A still lower one isn't ruled out.", "A shallow level's depth isn't the hybrid's own, since the model takes its mass and permittivity from the study in r²SCAN."], "caution": "Some of these results are doubtful; see the notes after them.", "structure": {"cell": {"a": 7.693, "b": 16.066, "c": 7.276}, "sites": [["Ba", "4a", 0, 0, 0.25], ["Ba", "8j", 0.204, 0.313, 0], ["Ca", "4b", 0.5, 0, 0.25], ["Si", "8j", 0.2225, 0.6131, 0]], "relaxed_in": "r²SCAN", "starting_structure": "a calculated one from the Alexandria database"}, "values": {"host_band_gap_eV": 0.34, "stable_charges": [0, -1, -2], "transition_levels": [{"charges": "0/-1", "above_valence_band_eV": 0.0, "below_conduction_band_eV": 0.34, "kind": "shallow acceptor"}, {"charges": "-1/-2", "above_valence_band_eV": 0.02, "below_conduction_band_eV": 0.33, "kind": "shallow acceptor"}]}, "ground_state": {"method": "r²SCAN", "program": "our DFT code", "energy_above_hull_meV_per_atom": 44, "magnetic_order": "none"}, "notes_on_the_results": {"notes": ["Charges from +4 to −2 were calculated, in a supercell of 48 atoms whose images lie 10.6 Å apart. There, at one mean-value k-point, away from Γ, VASP relaxed 21 defect structures with PBEsol, and then, with r²SCAN, the best at each charge that the defect held. A relaxation stops, often at its first step in the second functional, once it is predicted to gain under 4 meV more in the first or 8 meV in the second, and that gain is counted. One that runs out of steps may have up to 50 meV left. The size correction (after Kumagai and Oba) uses a static permittivity of 21 to 63 by axis, from our DFT code's perturbation theory with r²SCAN. That functional gives this crystal a direct gap of only 0.15 eV, so the permittivity is a rough one, from a coarse k-mesh that avoids the points of high symmetry. Of two sites it is on the one that is lowest at a charge of −2, by 0.32 eV in PBEsol. Its other charges were started only there, and on another site its levels may differ.", "VASP then ran HSE06 on seven of the defect's structures and on the perfect cell, with the atoms held. Those are the states that were stable in r²SCAN or might become so, and the hybrid hasn't tested any other charge. The valence-band top is the perfect cell's highest level, moved by HSE06's own step from its k-point to the true top, and the gap of 0.3 eV is HSE06's by our DFT code. The step from the perfect cell's highest filled level to the valence-band top is 0.46 eV, by two HSE06 runs in our DFT code on r²SCAN's structures: the perfect supercell at its one k-point, and the crystal's own cell on a k-mesh. Having only one k-point shifts that level, usually downwards through the exact exchange, and counting the step from it cancels that error.", "A hybrid can put a charge's structures and spins in another order than r²SCAN does, and tends to favour bonds between anions. So any other one that r²SCAN had relaxed was to be repeated too, if by r²SCAN's differences of energy it would come within 0.2 eV of being stable in HSE06, or within 0.8 eV where it has more such bonds than r²SCAN's choice. That added one run, at a charge of +3, but that changes none of the stable states.", "As the Fermi level rises through the gap, the defect's charge goes from 0 to −1, then −2. (0/−1) is shallow: no deeper state of its hole was found, and a hydrogen-like model with a calculated band mass of 0.37 free-electron masses binds it by under 0.01 eV. (−1/−2) is shallow: no deeper state of its hole was found, and a hydrogen-like model with a calculated band mass of 0.37 free-electron masses binds it by roughly 0.016 eV. No positive state was found to be stable in the gap (though the crossing (+2/−2) lies only 0.05 eV inside the valence band).", "Counting from the valence-band top, the study from r²SCAN's energies, in the same gap, has (0/−1) not settled; (−1/−2) at 0.09 eV.", "At a charge of −2, its 4 nearest Si (at first 3.34 Å away) move about 0.15 Å outwards, its 2 nearest Ba (at first 3.64 Å away) move about 0.4 Å inwards, and its 2 nearest Ca (at first 3.85 Å away) move about 0.1 Å inwards.", "The remaining notes are on the crystal's structure and ground state.", "In r²SCAN, a gap as narrow as this crystal's is often half the real one, or less."]}, "run_times": {"this_property": ["Our DFT code, r²SCAN single point, 2 runs (12 atoms): 5 s (24 k-points) and 9 s (96 k-points) on 4 vCPUs (AMD EPYC).", "Our DFT code, HSE06 single point with band energies, 3 runs (12 atoms, 32 k-points): from 2.4 min to 3.3 min (both of those: bands at 4 k-points) on 16 vCPUs, summing to 8.3 min.", "Our DFT code, r²SCAN single point with band energies (12 atoms, 48 k-points, bands at 4 k-points): 17 s on 4 vCPUs (Intel Xeon).", "Our DFT code, r²SCAN DFPT permittivity and Born charges with their ground state (12 atoms, 16 k-points): 2.3 min on 16 vCPUs (AMD EPYC).", "Our DFT code, r²SCAN DFPT Γ-point phonons with their ground state (12 atoms, 16 k-points): 9.3 min on 16 vCPUs (Intel Xeon).", "pydefect, finite-size charge corrections, 37 runs: 2 to 3 s each on 4 vCPUs, summing to 79 s.", "Our DFT code, HSE06 single point of the perfect supercell for the step to the valence-band top (48 atoms, 1 k-point): 10 s on 16 vCPUs (Intel Xeon).", "Our DFT code, HSE06 single point with band edges for the step to the valence-band top (12 atoms, 48 k-points): 13 s on 16 vCPUs (Intel Xeon).", "Its runs, timed or not, include those on the perfect crystal, and the semilocal search for the defect's structures."]}}